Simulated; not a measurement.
{"formula": "Ni2Cu", "space_group": "I4/mmm", "property": "altermagnetism and spin splitting", "method": {"name": "r²SCAN", "program": "dft", "known_error": "Its classing of a given order agreed with a second analysis for all 137 antiferromagnets in our tests, so it is as sure as the calculated order and structure."}, "notes": ["The remaining notes are on the crystal's structure and ground state.", "r²SCAN can give a metal moments that are too large, or that the real one lacks, and can choose the wrong order."], "caution": "The crystal's structure or ground state is in some doubt; see the notes after the results.", "values": {"is_altermagnet": false, "largest_spin_moment_within_a_sphere_μB": 0.72}, "structure": {"cell": {"a": 2.479, "c": 10.564}, "sites": [["Ni", "4e", 0, 0, 0.3289], ["Cu", "2a", 0, 0, 0]], "relaxed_in": "r²SCAN", "starting_structure": "a calculated one from the Alexandria database"}, "ground_state": {"method": "r²SCAN", "program": "dft", "energy_above_hull_meV_per_atom": 43, "magnetic_order": "antiferromagnetic"}, "notes_on_the_results": {"notes": ["In the calculated order, spins are parallel out to 3.51 Å, and opposed in all of the Ni–Ni pairs at 3.61 Å and in none at 4.26 Å. The real crystal's pattern can be another.", "It isn't an altermagnet, since a translation takes one spin's atoms to the other's, which makes the two spins' bands the same at every k-point. None of the orders that were searched is one.", "The remaining notes are on the crystal's structure and ground state.", "Another structure of this formula, one from Alexandria in space group P-3m1, lies 6 meV per atom below the crystal."]}}